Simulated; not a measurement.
{"subject": "Diffusion of one B adatom on Rh(111)", "series": ["Adatoms on Rh(111), in which the adatom changes", "B adatoms on metals' close-packed faces, in which the substrate's metal changes"], "substrate": "The cell has Rh₆₄ and one adatom, in 10.69 × 10.69 Å at 60°, and is 22.1 Å high. It was cut from the fcc crystal (a = 3.780 Å in PBEsol), with close-packed rows along x, and its lowest 32 atoms are held. The clean slab was relaxed in each semilocal method, also from one random shake, which found nothing lower by over 0.02 eV. No other reconstruction was tried, whatever the real face does.", "method": {"PBEsol": "Plane-wave PAW in the DFT code, with a cutoff of 420 eV (the middle of a smooth one), 3 × 3 k-points centred on Γ, Gaussian smearing of 0.15 eV extrapolated to zero, and a dipole correction. Sites and saddles were run without spin, unless a test of each found a lower magnetic state. Each site and saddle is converged to 0.03 eV/Å on DFT's own forces, and each saddle's DFT curvature along its path is negative or nearly zero, unless a doubt says otherwise. Forces had an SCF tolerance of 1e-6 eV an atom, which is looser than the default. Each energy had the default, and the program's search for lower electronic states. In a magnetic slab that search keeps the order of the slab's moments.", "r²SCAN+rVV10": "Converged in the same way at its own lattice constant (+0.2%), with a cutoff of 450 eV. Its points began at PBEsol's, and it had no search of its own for other sites or paths.", "RPBE": "Converged in the same way at its own lattice constant (+1.9%), with a cutoff of 420 eV. Its points began at PBEsol's, and it had no search of its own for other sites or paths.", "search": "The learned potential PET-MAD-S v1.6.0, corrected to this case's 9 PBEsol points, proposed the structures. From 6 unlike places it found 2 sites and traced 2 paths between sites. Exchange with the surface's atoms isn't covered. Every energy here is DFT's, but which sites a saddle joins, and the stability of each point in other directions, rest on that corrected potential.", "left_out": "The energies have no zero-point or thermal part, and no spin–orbit coupling. The cell is neutral, and the surface has no defects but those named."}, "known_errors": ["Against 87 measured barriers on flat faces, mostly of metals, r²SCAN+rVV10's median error is 26% (0.08 eV), more often too high than too low, which misses our mark of 20%. Between cases that share an adatom or a substrate and differ by over 0.1 eV, it has the right order in 169 of 186 pairs, with a mean error of 47% of the mean difference. The measurements have errors too, and those of different laboratories sometimes differ severalfold. On the 67 that all three have, the median errors are 25% in r²SCAN+rVV10, 26% in PBEsol and 19% in RPBE.", "Against 26 measured adsorption energies of metal atoms, nearly all on metals, r²SCAN+rVV10's median error is 26% (0.53 eV; always guessing the measured median gives 15%), and it binds too strongly in 21. That misses our mark of 10%.", "A harder search from other starts, begun on another potential, was made for 24 random cases of this sort. It changed none of 31 barriers by over 0.03 eV, and 2 more had a value in only one of the searches. Rearranged structures are only met by chance, and it met one over 0.1 eV below the usual search's lowest in 1 of those cases. In one its lowest site was 1.6 eV (20%) higher.", "In 15 random cases on flat metals, two more layers with a finer k-mesh and more vacuum changed barriers by a mean of 0.01 eV (2% of their mean size) and at most 0.03 eV, and adsorption energies by a mean of 0.04 eV (1% or less of their mean size) and at most 0.14 eV. In 1 case the larger cell gave no barrier. In one more the two cells' lowest sites were unlike structures, 2.8 eV apart.", "In 11 random cases on flat metals, a wider cell changed barriers by a mean of 0.01 eV (3% of their mean size) and at most 0.07 eV, and adsorption energies by a mean of 0.04 eV (1% of their mean size) and at most 0.11 eV. In one more the two cells' lowest sites were unlike structures, 1.1 eV apart."], "meanings": "An adsorption energy is from the clean slab and the free atom, and is negative where the atom binds. A barrier for hopping is the highest saddle on the lowest route that was found from the adatom's lowest site to a copy of it, less that site's energy. A structure counts as rearranged, and not as a site, if an atom of the slab has left its place, or if the adatom lies over 2 Å below where it would touch the slab from above (by covalent radii).", "doubts": ["Some of these results are doubtful; see the notes after them."], "energies_eV": {"barrier for hopping, in the easiest direction": {"PBEsol": 0.509, "r²SCAN+rVV10": 0.495, "RPBE": 0.478}, "adsorption energy": {"PBEsol": -6.908, "r²SCAN+rVV10": -6.593, "RPBE": -6.041}}, "agreement_between_methods": ["The barrier for hopping spans 0.031 eV among these 3 methods, or 6% of their mean size.", "The adsorption energy spans 0.867 eV among these 3 methods, or 13% of their mean size.", "They agree on the sign of each energy that more than one of them gives."], "rates_per_second": {"about": "At 25, 100, 250 and 400 °C, for crossing one copy of that saddle from the site that its barrier counts from, by transition-state theory with no tunnelling or recrossing. Every method takes PBEsol's prefactors, which treat the adatom alone, on a held slab, as a quantum harmonic oscillator. The prefactors haven't been checked against measurements, and an error of 0.1 eV in a barrier changes a rate 49-fold at 25 °C and 5.6-fold at 400 °C.", "hopping, in the easiest direction": {"prefactor": "1.0e13, 1.0e13, 1.0e13, 1.0e13 (from vibrations of 14.0, 14.0 and 17.2 THz at the site, and 17.7 and 18.8 THz across the saddle)", "PBEsol": "2.6e4, 1.4e6, 1.3e8, 1.6e9", "r²SCAN+rVV10": "4.4e4, 2.1e6, 1.7e8, 2.0e9", "RPBE": "8.6e4, 3.6e6, 2.5e8, 2.7e9", "fastest_over_slowest": "3.3, 2.6, 2, 1.7"}}, "routes_in_PBEsol": {"barrier for hopping, in the easiest direction": "Routes of this height span the whole plane. On the corrected potential one of them has 2 moves, of 1.5 and 1.5 Å, and advances by (1.3, 2.3) Å."}, "sites_and_saddles_in_PBEsol": {"lowest site": {"place": "an hcp hollow (above an atom of the second layer)", "nearest_neighbours_A": "3 Rh at 1.96", "height_over_the_clean_slab's_outermost_atom_A": 1.13, "most_displaced_atom_of_the_slab": "Rh, by 0.11 Å", "adatom's_Bader_charge_e": 0.37, "adatom's_Hirshfeld_moment_muB": 0.0, "change_in_the_work_function_eV": 0.07, "atoms_around_the_adatom_A": "B 0.00 0.00 0.00; Rh -1.42 0.82 -1.08; Rh 0.00 -1.64 -1.08; Rh 1.42 0.82 -1.08; Rh 0.00 0.00 -3.27; Rh 0.00 3.12 -1.13; Rh -2.70 -1.56 -1.13; Rh 2.70 -1.56 -1.13"}, "saddle of the hop": {"energy_over_the_lowest_site_eV": 0.509, "place": "a bridge", "nearest_neighbours_A": "2 Rh at 1.89", "height_over_the_clean_slab's_outermost_atom_A": 1.2, "most_displaced_atom_of_the_slab": "Rh, by 0.17 Å", "adatom's_Bader_charge_e": 0.44, "adatom's_Hirshfeld_moment_muB": 0.0, "change_in_the_work_function_eV": 0.05, "adatom's_rough_share_of_the_motion_along_the_path": 0.92, "atoms_around_the_adatom_A": "B 0.00 0.00 0.00; Rh 0.81 -1.26 -1.15; Rh -0.69 1.33 -1.15; Rh -1.89 -1.09 -1.12; Rh 2.06 1.19 -1.14; Rh 0.75 0.43 -3.33; Rh -3.30 1.22 -1.19; Rh -0.59 -3.47 -1.19; Rh 0.76 3.55 -1.20; Rh 3.45 -1.12 -1.20; Rh -1.91 0.44 -3.33; Rh -0.58 -1.88 -3.34"}, "other site 1": {"energy_over_the_lowest_site_eV": 0.25, "place": "an fcc hollow (above no atom of the second layer)", "nearest_neighbours_A": "3 Rh at 1.97", "height_over_the_clean_slab's_outermost_atom_A": 1.21, "most_displaced_atom_of_the_slab": "Rh, by 0.12 Å", "adatom's_Bader_charge_e": 0.34, "adatom's_Hirshfeld_moment_muB": 0.0, "change_in_the_work_function_eV": 0.06, "atoms_around_the_adatom_A": "B 0.00 0.00 0.00; Rh 1.40 -0.81 -1.12; Rh -1.40 -0.81 -1.12; Rh 0.00 1.62 -1.12; Rh 0.00 -3.12 -1.20; Rh 2.70 1.56 -1.20; Rh -2.70 1.56 -1.20; Rh 0.00 -1.54 -3.35; Rh 1.33 0.77 -3.35; Rh -1.33 0.77 -3.35"}}, "clean_surface": {"work_function_eV": {"PBEsol": 5.29, "r²SCAN+rVV10": 5.21, "RPBE": 4.95}, "top_layer's_d_band_centre_from_the_Fermi_level_eV": {"PBEsol": {"Rh": -1.87}}, "largest_Hirshfeld_moment_of_an_atom_muB": {"PBEsol": 0.0, "r²SCAN+rVV10": 0.5, "RPBE": 0.0}}, "free_atom": {"moment_muB": {"PBEsol": 1.0, "r²SCAN+rVV10": 1.0, "RPBE": 1.0}}, "notes_on_the_results": {"doubts": ["The clean slab is magnetic in r²SCAN+rVV10 (up to 0.50 μB on an atom), but not in PBEsol and RPBE. That magnetism may be an error of the functional, which its values then carry."]}, "run_times": ["r²SCAN+rVV10 relaxation of a bulk metal in the DFT code (1 atoms): 9 s on 8 vCPUs (AMD EPYC).", "r²SCAN+rVV10 relaxation of a clean slab (64 atoms): 1,197 s on 16 vCPUs (AMD EPYC).", "PBEsol relaxation of a bulk metal in the DFT code (1 atoms): 8 s on 8 vCPUs (AMD EPYC).", "PBEsol relaxation of a clean slab, 2 runs (64 atoms): 31 to 162 s each on 16 vCPUs (AMD EPYC).", "search for sites and paths on the learned potential PET-MAD-S v1.6.0 (65 atoms): 113 s on 8 vCPUs (AMD EPYC).", "PBEsol single points that steer the search in the DFT code (65 atoms): 14 s on one H100.", "search for sites and paths on the learned potential PET-MAD-S v1.6.0, corrected to the DFT points so far, 2 runs (65 atoms): 112 to 129 s each on 8 vCPUs (AMD EPYC).", "PBEsol points that settle a minimum, and its search for lower states, in the DFT code, 2 runs (65 atoms): 26 to 27 s each on one H100.", "PBEsol points that settle a saddle, and its search for lower states, in the DFT code (65 atoms): 31 s on one H100.", "PBEsol single point of a clean slab, with the search for lower states, in the DFT code (64 atoms): 168 s on 16 vCPUs (AMD EPYC).", "PBEsol states of a free atom in the DFT code (1 atoms): 43 s on 8 vCPUs (AMD EPYC).", "PBEsol single points for the adatom's vibrations in the DFT code, 2 runs (65 atoms): 18 s each on one H100.", "r²SCAN+rVV10 single point of a clean slab, with the search for lower states, in the DFT code (64 atoms): 282 s on 16 vCPUs (AMD EPYC).", "r²SCAN+rVV10 states of a free atom in the DFT code (1 atoms): 117 s on 8 vCPUs (AMD EPYC).", "r²SCAN+rVV10 points that settle a minimum, and its search for lower states, in the DFT code, 2 runs (65 atoms): 32 to 35 s each on one H100.", "r²SCAN+rVV10 points that settle a saddle, and its search for lower states, in the DFT code (65 atoms): 37 s on one H100.", "RPBE relaxation of a bulk metal in the DFT code (1 atoms): 8 s on 8 vCPUs (AMD EPYC).", "RPBE relaxation of a clean slab, 2 runs (64 atoms): 42 to 255 s each on 16 vCPUs (AMD EPYC).", "RPBE single point of a clean slab, with the search for lower states, in the DFT code (64 atoms): 211 s on 16 vCPUs (AMD EPYC).", "RPBE states of a free atom in the DFT code (1 atoms): 189 s on 8 vCPUs (Intel Xeon).", "RPBE points that settle a minimum, and its search for lower states, in the DFT code, 2 runs (65 atoms): 30 s each on one H100.", "RPBE points that settle a saddle, and its search for lower states, in the DFT code (65 atoms): 43 s on one H100."]}